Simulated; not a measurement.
{"formula": "Pd3CdH", "space_group": "Pm-3m", "property": "orbital make-up of the electronic states", "method": {"name": "r²SCAN, with Löwdin's projections of the states", "program": "our DFT code", "known_error": "In our tests on 61 crystals, our DFT code and VASP agreed within 0.05 eV on a centre and 1 point on a share nine times in ten, but another choice of orbitals often changes a share by 10 to 60% of itself, and typically moves a centre by 0.1 eV, or by 0.3 for an early metal's d and 0.7 for a metal's p."}, "notes": ["Our DFT code projects the states on free atoms' orbitals, made orthogonal by Löwdin's method, and our own script averages over energy, so counts and shares are approximate.", "A shell's centre is the mean energy of the middle 80% of its filled states, over all its element's atoms, and its marks are the means around their 10% and 90% points. Its count includes its share of the bonds, so a formally empty shell has one too.", "In our tests against measurement (in arXiv:1505.05245 and arXiv:2007.11150), r²SCAN put the d states of Zn and Cd 1.6 to 3.2 eV too high.", "Energies are from the Fermi level, and states are counted down to −12 eV, or −17 for Cd 4d. A shell may have gaps between its marks, so its centre is a mean and needn't be a level. Weight in a distant band can pull a mark far out, and the centre too.", "Densities of states are of both spins, and are converged to about 5%, except beside narrow peaks and in dips. Those at the Fermi level are averaged over about 0.1 eV, so beside a steep edge they take in its tail.", "The rest of the states lies in shells that aren't named, such as most elements' outer s, or in no orbital, as between the atoms. Most metals' empty p shells aren't projected on, so their neighbours' counts and shares take in part of that weight."], "values": {"filled_shells": {"Pd 4d": {"electrons_per_atom": 9.5, "centre_eV": -2.37, "lower_mark_eV": -4.3, "upper_mark_eV": -0.8}, "Cd 4d": {"electrons_per_atom": 10.0, "centre_eV": -8.56, "lower_mark_eV": -8.7, "upper_mark_eV": -8.1}, "H 1s": {"electrons_per_atom": 1.1, "centre_eV": -7.07, "lower_mark_eV": -8.6, "upper_mark_eV": -2.9}}, "states_at_the_fermi_level_per_eV_per_atom": 0.55, "mean_states_per_eV_per_atom_in_ranges_from_the_fermi_level": {"−1.5 to 0 eV": 1.25, "−0.3 to 0 eV": 0.82, "0 to 0.3 eV": 0.36, "0 to 1.5 eV": 0.16}, "shares_at_the_fermi_level_percent": {"Pd 4d": 66, "H 1s": 3, "Cd 4d": 1, "the rest": 30}, "states_at_the_fermi_level_per_eV_per_atom_of_its_element": {"Pd 4d": 0.6, "Cd 4d": 0.019, "H 1s": 0.093}}, "structure": {"cell": {"a": 4.037}, "sites": [["Pd", "3c", 0, 0.5, 0.5], ["Cd", "1a", 0, 0, 0], ["H", "1b", 0.5, 0.5, 0.5]], "relaxed_in": "r²SCAN", "starting_structure": "a calculated one, made by putting other elements into a structure from the Materials Project or the Crystallography Open Database and relaxing it with the learned potential PET-OMat"}, "ground_state": {"method": "r²SCAN", "program": "our DFT code", "energy_above_hull_meV_per_atom": 0, "magnetic_order": "none"}, "notes_on_the_results": {"notes": ["Within 1.5 eV of the Fermi level the density of states, per eV and atom and averaged over about 0.1 eV, is highest (2.54) at −1.40 eV. It stays above half of that from −1.88 to −0.93 eV, which reaches beyond those 1.5 eV. Within 1.5 eV of the Fermi level it is lowest (0.095) at +0.90 eV."]}, "run_times": {"this_property": ["Our DFT code, r²SCAN single point with density of states (5 atoms, 9×9×9 k-mesh, 16×16×16 k-mesh for the density of states): 5 s on 4 vCPUs (AMD EPYC)."]}}